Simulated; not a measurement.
{"molecule": "HfF2(NMe2)", "what": "How (dimethylamido)difluorohafnium ionises, takes up an electron and breaks into ions, in the gas", "formula": "C2H6F2HfN", "ligands": {"NMe2": "dimethylamido"}, "about": "Each species is calculated as one molecule in vacuum, in its lowest form found. Molecules are chosen to fill series, and some have never been made.", "series": ["The ions of MF2(NMe2), in the gas", "The ions of Hf(NMe2)X2, in the gas", "The ions of HfF2X, in the gas", "The ions of HfFₙ(NMe2), in the gas", "The ions of HfF₃₋ₙ(NMe2)ₙ, in the gas", "The ions of HfF2(NMe2)ₙ, in the gas", "Ions by the loss of F from MF2(NMe2), in the gas", "Ions by the loss of X from Hf(NMe2)X2, in the gas", "Ions by the loss of F from HfF2X, in the gas", "Ions by the loss of F from HfFₙ(NMe2), in the gas", "Ions by the loss of F from HfF₃₋ₙ(NMe2)ₙ, in the gas", "Ions by the loss of F from HfF2(NMe2)ₙ, in the gas", "Ions by the loss of NMe2 from MF2(NMe2), in the gas", "Ions by the loss of NMe2 from Hf(NMe2)X2, in the gas", "Ions by the loss of X from HfF2X, in the gas", "Ions by the loss of NMe2 from HfFₙ(NMe2), in the gas", "Ions by the loss of NMe2 from HfF₃₋ₙ(NMe2)ₙ, in the gas"], "method": {"program": "PySCF 2.15.1, with density fitting. Our own code converges most of its orbitals, by direct minimisation, moves the atoms, and does some of its sums in a faster order.", "structures": "Relaxed in ωB97X-D3(BJ) and def2-TZVP (def2-SVP on C and H past 12 atoms), with core potentials beyond Kr, and with diffuse s and p functions for an anion. Differences of its forces gave the harmonic vibrations. Hirshfeld's charges and spins rest on spherical, spin-restricted Hartree–Fock atoms in their ground configurations, with fractional fillings.", "search": "A neutral's shapes, conformers and spins were searched with the learned potential OrbMol-v2, and then with DFT. Each ion was relaxed in its likely spins, first in def2-SVP, from the neutral's structure, from forms that the potential proposed and, with up to 8 atoms, from stretched and bent ones. NMe2⁺ also started with a hydrogen moved on to the radical's N, O or S. An ion is given in the lowest form that any start reached, even if its bonds changed. Other isomers weren't searched for, and may lie lower.", "energies": "Differences of single points on those structures, with all electrons and scalar relativity (X2C), in x2c-TZVPPall with diffuse s, p and d functions (on H, x2c-TZVPall with a diffuse s). Each electronic state is the lowest found in ωB97X-D3(BJ), and the other methods start from it. Open shells are unrestricted, and so is a singlet where that was found to lower it. The main method is ωB97M-V, whose VV10 term is added after convergence, and B2GP-PLYP is a double hybrid. Each species has the spin that is lowest in ωB97M-V, unless all three other functionals put another lower. PBE0, and r²SCAN more so, tend to spread a hole or an extra electron too widely, which makes such ions too stable. An anion counts only if it holds its electron, in ωB97M-V and at its own structure, since the energy of one that doesn't depends on the basis.", "CCSD(T)": "On BHandHLYP's determinant of the same state, in x2c-QZVPPall with diffuse s to f functions (on H, x2c-TZVPPall with diffuse s and p). The empty orbitals are cut to the natural ones with fillings over about 10⁻⁴, and MP2 adds the rest. The valence is correlated, with the outer core of groups 1 to 12 and the filled d shell of groups 13 and 14. It isn't extrapolated to a complete basis.", "shared_terms": "Every method's value includes the same spin–orbit shift, from two-component X2C with Boettger's screening, in a split-valence basis, with 30% exact and 70% non-collinear Slater exchange, whose spin part is scaled where a transition metal's spin would otherwise change. In tests that scaling itself lowered a state by up to 0.14 eV (2% of an ionisation energy), and which states had it isn't recorded. The shift can also miss much of a degenerate level's lowering, which matters most in small radicals of heavy metals. Adiabatic values and thresholds are for 0 K, with the same unscaled zero-point energies. Vertical ones have none. An affinity is positive where the anion lies below the neutral.", "neutrals_whose_search_was_refined_in_PBE0-D3(BJ)_in_dft": ["HfF2", "NMe2"]}, "checks_against_measurements": ["On 24 measured vertical ionisation energies of transition metals' compounds (d⁰ and d¹⁰ halides and oxides, metallocenes and two carbonyls), ωB97M-V is off by a mean of 0.22 eV (2.3%), which passes the limit of 5% that was set beforehand, as do its trends. It had no case like this one, so this counts as unchecked.", "On 23 measured adiabatic ionisation energies of transition metals' compounds (small oxides, carbonyls, Cp compounds and three monofluorides), ωB97M-V is off by a mean of 0.22 eV (2.9%), which passes the limit of 5% that was set beforehand, as do its trends. It had no case like this one, so this counts as unchecked.", "On 36 measured adiabatic electron affinities of transition metals' compounds (mostly oxides and carbonyls, with only two halides), ωB97M-V is off by a mean of 0.20 eV (9.8%), which passes the limit of 12% that was set beforehand, as do its trends. It had no case like this one, so this counts as unchecked.", "On 14 measured vertical detachment energies (two thirds of them of metal halides' closed-shell anions), ωB97M-V is off by a mean of 0.13 eV (2.7%), but that is too few to judge. It gave no value for 1 more. Its mean signed error is -2.0%, and its largest is 0.22 eV. Its differences between related molecules are 17% off, and 5 of the 5 that are clearly not zero have the right sign. The other methods' mean errors are PBE0-D3(BJ) 11.1% on 14, r²SCAN-D4 15.0% on 14, B2GP-PLYP-D3(BJ) 5.4% on 14, CCSD(T) 1.2% on 14.", "On 16 measured thresholds of dissociative ionisation (of halomethanes, three hydrides and three carbonyls), ωB97M-V is off by a mean of 0.25 eV (2.1%), which passes the limit of 3% that was set beforehand, as do its trends. It had no case like this one, so this counts as unchecked.", "Vertical affinities and the other thresholds have no check of their own."], "check_of_the_search": "120 of these molecules, of up to 25 atoms, were drawn at random and calculated again from other starts, with twice the search. Of 63 main-group ones, 59 kept their ionisation energies and adiabatic affinity within 0.05 eV (about 0.5% of an ionisation energy), and in 1 a value changed by over 0.2 eV or only one search found the ion. Of 57 with a transition metal, 54 kept their ionisation energies and adiabatic affinity within 0.05 eV (about 0.5% of an ionisation energy), and in none a value changed by over 0.2 eV or only one search found the ion.", "check_in_a_second_code": "Psi4 1.11 repeated ωB97M-V's single points for 56 small molecules drawn at random, from its own first guess and with no search for the electronic state. Of 99 adiabatic ionisation energies and affinities, 88 agree within 0.02 eV (about 0.2% of an ionisation energy, or 1% of an affinity), and 9 differ by over 0.1 eV. In 8 of those Psi4's total energies are the higher, as they would be if it stopped in a higher state. The median difference is 0.3 meV. ", "ionisation": {"vertical_ionisation_energy": {"eV": {"ωB97M-V": 7.04, "PBE0-D3(BJ)": 7.1, "r²SCAN-D4": 7.14, "B2GP-PLYP-D3(BJ)": 7.02, "CCSD(T)": 7.01}, "agreement": "They agree on its sign, and span 0.13 eV (2% of ωB97M-V's).", "of_which_eV": {"spin–orbit": 0.0}}, "adiabatic_ionisation_energy": {"eV": {"ωB97M-V": 6.81, "PBE0-D3(BJ)": 6.84, "r²SCAN-D4": 6.87, "B2GP-PLYP-D3(BJ)": 6.81, "CCSD(T)": 6.83}, "agreement": "They agree on its sign, and span 0.06 eV (1% of ωB97M-V's).", "of_which_eV": {"zero-point": 0.03, "spin–orbit": -0.03}}, "the_ion's_relaxation_from_the_neutral's_structure_in_ωB97M-V_eV": -0.23, "the_orbital_that_is_emptied_in_ωB97M-V": {"percent_on": {"Hf 5d": 52, "Hf 6s": 42, "beyond the free atoms' filled and partly filled shells": 5}, "rms_radius_Å": 1.7, "without_that_electron_it_is_a": "singlet"}}, "attachment": {"vertical_electron_affinity": {"eV": {"ωB97M-V": 0.69, "PBE0-D3(BJ)": 0.62, "r²SCAN-D4": 0.55, "B2GP-PLYP-D3(BJ)": 0.71, "CCSD(T)": 0.8}, "agreement": "They agree on its sign, and span 0.25 eV (36% of ωB97M-V's).", "of_which_eV": {"spin–orbit": 0.0}}, "adiabatic_electron_affinity": {"eV": {"ωB97M-V": 0.73, "PBE0-D3(BJ)": 0.64, "r²SCAN-D4": 0.56, "B2GP-PLYP-D3(BJ)": 0.74, "CCSD(T)": 0.86}, "agreement": "They agree on its sign, and span 0.30 eV (41% of ωB97M-V's).", "of_which_eV": {"zero-point": 0.04, "spin–orbit": -0.01}}, "anion's_vertical_detachment_energy": {"eV": {"ωB97M-V": 0.79, "PBE0-D3(BJ)": 0.71, "r²SCAN-D4": 0.63, "B2GP-PLYP-D3(BJ)": 0.8, "CCSD(T)": 0.9}, "agreement": "They agree on its sign, and span 0.27 eV (34% of ωB97M-V's).", "of_which_eV": {"spin–orbit": 0.0}}, "the_ion's_relaxation_from_the_neutral's_structure_in_ωB97M-V_eV": -0.01, "the_extra_electron's_orbital_in_the_relaxed_anion_in_ωB97M-V": {"percent_on": {"Hf 6s": 52, "Hf 5d": 39, "beyond the free atoms' filled and partly filled shells": 6}, "rms_radius_Å": 2.3, "without_that_electron_it_is_a": "doublet"}}, "breaking": {"a_threshold_is": "The least energy that an electron has to bring, for two parts at rest in their lowest forms. An ion can appear later than that, since no barrier or rate of breaking is calculated, and attachment happens only at the molecule's resonances, which aren't calculated either. A negative threshold means that the step gives out energy. To break a bond into neutrals or an ion pair, an electron usually has to excite the molecule first, which can take several eV more than the energy given. Only the breaks that are listed were calculated, and another, such as one within a ligand or the loss of H2 or HX, may need less.", "breaks": [{"parts": [{"species": "HfF(NMe2)", "name": "(dimethylamido)fluorohafnium", "spins": {"HfF(NMe2)": "singlet", "HfF(NMe2)⁺": "doublet", "HfF(NMe2)⁻": "doublet"}, "in_ωB97M-V_eV": {"adiabatic ionisation energy": 6.59, "adiabatic electron affinity": 0.31}}, {"species": "F", "name": "fluorine atom", "spins": {"F": "doublet", "F⁺": "triplet", "F⁻": "singlet"}, "in_ωB97M-V_eV": {"adiabatic ionisation energy": 17.43, "adiabatic electron affinity": 3.34}}], "thresholds": [{"bond dissociation energy at 0 K": "HfF2(NMe2) → HfF(NMe2) + F", "eV": {"ωB97M-V": 6.68, "PBE0-D3(BJ)": 6.79, "r²SCAN-D4": 7.22, "B2GP-PLYP-D3(BJ)": 6.74, "CCSD(T)": 6.63}, "agreement": "They agree on its sign, and span 0.59 eV (9% of ωB97M-V's).", "of_which_eV": {"zero-point": -0.05, "spin–orbit": 0.01}}, {"dissociative ionisation": "e⁻ + HfF2(NMe2) → HfF(NMe2)⁺ + F + 2 e⁻", "eV": {"ωB97M-V": 13.28, "PBE0-D3(BJ)": 13.11, "r²SCAN-D4": 13.31, "B2GP-PLYP-D3(BJ)": 13.19, "CCSD(T)": 13.3}, "agreement": "They agree on its sign, and span 0.20 eV (2% of ωB97M-V's).", "of_which_eV": {"zero-point": -0.02, "spin–orbit": -0.01}, "dissociation_energy_of_HfF2(NMe2)⁺_into_these_in_ωB97M-V_eV": 6.47}, {"dissociative ionisation": "e⁻ + HfF2(NMe2) → HfF(NMe2) + F⁺ + 2 e⁻", "eV": {"ωB97M-V": 24.11, "PBE0-D3(BJ)": 24.22, "r²SCAN-D4": 24.74, "B2GP-PLYP-D3(BJ)": 24.11, "CCSD(T)": 23.95}, "agreement": "They agree on its sign, and span 0.79 eV (3% of ωB97M-V's).", "of_which_eV": {"zero-point": -0.05, "spin–orbit": 0.01}, "dissociation_energy_of_HfF2(NMe2)⁺_into_these_in_ωB97M-V_eV": 17.31}, {"dissociative attachment": "e⁻ + HfF2(NMe2) → HfF(NMe2)⁻ + F", "eV": {"ωB97M-V": 6.37, "PBE0-D3(BJ)": 6.33, "r²SCAN-D4": 6.59, "B2GP-PLYP-D3(BJ)": 6.42, "CCSD(T)": 6.32}, "agreement": "They agree on its sign, and span 0.27 eV (4% of ωB97M-V's).", "of_which_eV": {"zero-point": -0.1, "spin–orbit": -0.06}, "dissociation_energy_of_HfF2(NMe2)⁻_into_these_in_ωB97M-V_eV": 7.1}, {"dissociative attachment": "e⁻ + HfF2(NMe2) → HfF(NMe2) + F⁻", "eV": {"ωB97M-V": 3.35, "PBE0-D3(BJ)": 3.57, "r²SCAN-D4": 3.93, "B2GP-PLYP-D3(BJ)": 3.39, "CCSD(T)": 3.28}, "agreement": "They agree on its sign, and span 0.65 eV (19% of ωB97M-V's).", "of_which_eV": {"zero-point": -0.05, "spin–orbit": 0.02}, "dissociation_energy_of_HfF2(NMe2)⁻_into_these_in_ωB97M-V_eV": 4.08}, {"ion pair": "e⁻ + HfF2(NMe2) → HfF(NMe2)⁺ + F⁻ + e⁻", "eV": {"ωB97M-V": 9.94, "PBE0-D3(BJ)": 9.89, "r²SCAN-D4": 10.02, "B2GP-PLYP-D3(BJ)": 9.84, "CCSD(T)": 9.96}, "agreement": "They agree on its sign, and span 0.18 eV (2% of ωB97M-V's).", "of_which_eV": {"zero-point": -0.02, "spin–orbit": 0.0}}]}, {"parts": [{"species": "HfF2", "name": "hafnium difluoride", "spins": {"HfF2": "singlet", "HfF2⁺": "doublet", "HfF2⁻": "doublet"}, "in_ωB97M-V_eV": {"adiabatic ionisation energy": 7.78, "adiabatic electron affinity": 0.79}}, {"species": "NMe2", "name": "dimethylaminyl radical", "spins": {"NMe2": "doublet", "NMe2⁺": "singlet", "NMe2⁻": "singlet"}, "in_ωB97M-V_eV": {"adiabatic ionisation energy, to NMe2⁺ (rearranged)": 5.76, "adiabatic electron affinity": 0.47}, "notes": ["NMe2⁺ has 1 stretched or broken C–H bond (1.97 Å) and 1 new N–H contact at a bonding distance (1.02 Å).", "In the search's def2-SVP, the lowest form with the neutral's bonds is a triplet 3.2 eV higher, which may not be a minimum."]}], "thresholds": [{"bond dissociation energy at 0 K": "HfF2(NMe2) → HfF2 + NMe2", "eV": {"ωB97M-V": 3.8, "PBE0-D3(BJ)": 4.02, "r²SCAN-D4": 4.04, "B2GP-PLYP-D3(BJ)": 4.02, "CCSD(T)": 3.82}, "agreement": "They agree on its sign, and span 0.24 eV (6% of ωB97M-V's).", "of_which_eV": {"zero-point": -0.12, "spin–orbit": -0.01}}, {"dissociative ionisation": "e⁻ + HfF2(NMe2) → HfF2⁺ + NMe2 + 2 e⁻", "eV": {"ωB97M-V": 11.58, "PBE0-D3(BJ)": 11.54, "r²SCAN-D4": 11.52, "B2GP-PLYP-D3(BJ)": 11.7, "CCSD(T)": 11.68}, "agreement": "They agree on its sign, and span 0.18 eV (2% of ωB97M-V's).", "of_which_eV": {"zero-point": -0.11, "spin–orbit": 0.01}, "dissociation_energy_of_HfF2(NMe2)⁺_into_these_in_ωB97M-V_eV": 4.77}, {"dissociative ionisation": "e⁻ + HfF2(NMe2) → HfF2 + NMe2⁺ (rearranged) + 2 e⁻", "eV": {"ωB97M-V": 9.55, "PBE0-D3(BJ)": 9.91, "r²SCAN-D4": 10.03, "B2GP-PLYP-D3(BJ)": 9.75, "CCSD(T)": 9.55}, "agreement": "They agree on its sign, and span 0.48 eV (5% of ωB97M-V's).", "of_which_eV": {"zero-point": 0.03, "spin–orbit": -0.01}, "dissociation_energy_of_HfF2(NMe2)⁺_into_these_in_ωB97M-V_eV": 2.75}, {"dissociative attachment": "e⁻ + HfF2(NMe2) → HfF2⁻ + NMe2", "eV": {"ωB97M-V": 3.0, "PBE0-D3(BJ)": 3.11, "r²SCAN-D4": 3.18, "B2GP-PLYP-D3(BJ)": 3.19, "CCSD(T)": 3.05}, "agreement": "They agree on its sign, and span 0.19 eV (6% of ωB97M-V's).", "of_which_eV": {"zero-point": -0.14, "spin–orbit": -0.04}, "dissociation_energy_of_HfF2(NMe2)⁻_into_these_in_ωB97M-V_eV": 3.74}, {"dissociative attachment": "e⁻ + HfF2(NMe2) → HfF2 + NMe2⁻", "eV": {"ωB97M-V": 3.33, "PBE0-D3(BJ)": 3.63, "r²SCAN-D4": 3.64, "B2GP-PLYP-D3(BJ)": 3.55, "CCSD(T)": 3.31}, "agreement": "They agree on its sign, and span 0.33 eV (10% of ωB97M-V's).", "of_which_eV": {"zero-point": -0.2, "spin–orbit": -0.01}, "dissociation_energy_of_HfF2(NMe2)⁻_into_these_in_ωB97M-V_eV": 4.06}, {"ion pair": "e⁻ + HfF2(NMe2) → HfF2⁻ + NMe2⁺ (rearranged) + e⁻", "eV": {"ωB97M-V": 8.76, "PBE0-D3(BJ)": 9.0, "r²SCAN-D4": 9.18, "B2GP-PLYP-D3(BJ)": 8.92, "CCSD(T)": 8.78}, "agreement": "They agree on its sign, and span 0.42 eV (5% of ωB97M-V's).", "of_which_eV": {"zero-point": 0.01, "spin–orbit": -0.04}}]}], "notes": ["In ωB97M-V the lowest dissociative ionisation here is e⁻ + HfF2(NMe2) → HfF2 + NMe2⁺ (rearranged) + 2 e⁻, at 9.55 eV. It's the lowest in the other methods too.", "Of the thresholds given, the lowest whose ion keeps its own bonds is e⁻ + HfF2(NMe2) → HfF2⁺ + NMe2 + 2 e⁻, at 11.58 eV.", "In ωB97M-V the lowest dissociative attachment here is e⁻ + HfF2(NMe2) → HfF2⁻ + NMe2, at 3.00 eV. It's the lowest in the other methods too."]}, "structures": [{"species": "HfF2(NMe2)", "spin": "doublet", "⟨S²⟩_in_ωB97M-V": 0.75, "starts_relaxed": {"by the learned potential": 24, "by DFT": 1}, "in_ωB97X-D3(BJ)": {"parts": [{"part": "Hf", "count": 1, "Hirshfeld_charge_e": 0.71, "Hirshfeld_spin": 0.95}, {"part": "F", "count": 2, "distances_Å": {"Hf–F": 1.926}, "Hirshfeld_charge_e": -0.3, "Hirshfeld_spin": 0.01}, {"part": "NMe2", "count": 1, "distances_Å": {"Hf–N": 2.006}, "Hirshfeld_charge_e": -0.11, "Hirshfeld_spin": 0.03}], "angles_degrees": {"F–Hf–F": [127], "F–Hf–N": [117]}, "zero_point_energy_eV": 2.328, "atoms_Å": "Hf 0.000 0.000 0.000; F -0.386 1.290 1.377; F -1.258 -1.186 -0.848; C 2.355 -1.014 -1.667; N 1.907 -0.124 -0.610; C 2.987 0.665 -0.041; H 1.515 -1.591 -2.068; H 2.801 -0.451 -2.498; H 3.105 -1.726 -1.299; H 3.461 1.298 -0.802; H 2.611 1.320 0.752; H 3.762 0.022 0.396"}}, {"species": "HfF2(NMe2)⁺", "spin": "singlet", "spins_relaxed": ["singlet", "triplet"], "starts_relaxed": {"by the learned potential": 26, "by DFT": 3}, "in_ωB97X-D3(BJ)": {"parts": [{"part": "Hf", "count": 1, "Hirshfeld_charge_e": 1.31}, {"part": "F", "count": 2, "distances_Å": {"Hf–F": 1.877}, "Hirshfeld_charge_e": -0.22}, {"part": "NMe2", "count": 1, "distances_Å": {"Hf–N": 1.938}, "Hirshfeld_charge_e": 0.13}], "angles_degrees": {"F–Hf–F": [120], "F–Hf–N": [109, 110]}, "zero_point_energy_eV": 2.36, "atoms_Å": "Hf 0.000 0.000 0.000; F -0.325 1.628 0.875; F -1.239 -0.646 -1.252; C 2.128 -0.742 -1.993; N 1.767 0.032 -0.797; C 2.824 0.948 -0.346; H 1.296 -1.376 -2.312; H 2.380 -0.066 -2.814; H 2.990 -1.377 -1.777; H 3.081 1.647 -1.147; H 2.496 1.527 0.522; H 3.716 0.379 -0.070"}}, {"species": "HfF2(NMe2)⁻", "spin": "singlet", "spins_relaxed": ["singlet", "triplet"], "starts_relaxed": {"by the learned potential": 44, "by DFT": 4}, "in_ωB97X-D3(BJ)": {"parts": [{"part": "Hf", "count": 1, "Hirshfeld_charge_e": 0.06}, {"part": "F", "count": 2, "distances_Å": {"Hf–F": 1.954}, "Hirshfeld_charge_e": -0.35}, {"part": "NMe2", "count": 1, "distances_Å": {"Hf–N": 2.056}, "Hirshfeld_charge_e": -0.36}], "angles_degrees": {"F–Hf–F": [128], "F–Hf–N": [116]}, "zero_point_energy_eV": 2.285, "atoms_Å": "Hf 0.000 0.000 0.000; F 0.072 -1.943 0.190; F 1.496 1.256 -0.034; C -2.098 2.243 -0.360; N -1.871 0.830 -0.191; C -3.098 0.074 -0.181; H -2.715 2.662 0.454; H -1.148 2.787 -0.366; H -2.613 2.468 -1.310; H -2.892 -0.993 -0.051; H -3.767 0.384 0.641; H -3.662 0.190 -1.123"}}], "run_times": ["search over shapes, conformers and spins, with the learned potential OrbMol-v2, 2 runs (11 to 12 atoms): 34 to 47 s each on 4 vCPUs (AMD EPYC).", "ωB97X-D3(BJ) relaxations of a neutral species, with its vibrations, and its single points in four functionals and with spin–orbit coupling, and its ions at that structure, its Hartree–Fock orbitals and its dipole in small fields, in PySCF, 2 runs (11 to 12 atoms): 1,002 to 1,108 s each on 8 vCPUs (AMD EPYC).", "CCSD(T) in a quadruple-zeta basis, in PySCF, 12 runs (11 to 12 atoms): 332 to 3,929 s each on 16 vCPUs (AMD EPYC, Intel Xeon).", "search over the ions' shapes, conformers and spins, with the learned potential OrbMol-v2, 4 runs (3 to 12 atoms): 18 to 78 s each on 4 vCPUs (AMD EPYC).", "ωB97X-D3(BJ) relaxations of a cation, with its vibrations, and its single points in four functionals and with spin–orbit coupling, in PySCF, 2 runs (11 to 12 atoms): 541 to 582 s each on 8 vCPUs (AMD EPYC).", "ωB97X-D3(BJ) relaxations of an anion, with its vibrations, and its single points in four functionals and with spin–orbit coupling, in PySCF, 2 runs (11 to 12 atoms): 914 to 1,298 s each on 8 vCPUs (AMD EPYC, Intel Xeon).", "ωB97X-D3(BJ) relaxations of a neutral species, with its vibrations, and its single points in four functionals and with spin–orbit coupling, and its ions at that structure, its Hartree–Fock orbitals and its dipole in small fields, in PySCF, 3 runs (1 to 9 atoms): 14 to 363 s each on 4 vCPUs (AMD EPYC).", "CCSD(T) in a quadruple-zeta basis, in PySCF, 6 runs (1 to 9 atoms): 7 to 250 s each on 4 vCPUs (AMD EPYC, Intel Xeon).", "ωB97X-D3(BJ) relaxations of a cation, with its vibrations, and its single points in four functionals and with spin–orbit coupling, in PySCF, 3 runs (1 to 9 atoms): 10 to 204 s each on 4 vCPUs (AMD EPYC, Intel Xeon).", "ωB97X-D3(BJ) relaxations of an anion, with its vibrations, and its single points in four functionals and with spin–orbit coupling, in PySCF, 3 runs (1 to 9 atoms): 13 to 339 s each on 4 vCPUs (AMD EPYC).", "CCSD(T) in a quadruple-zeta basis, in PySCF, 3 runs (3 atoms): 149 to 410 s each on 8 vCPUs (AMD EPYC)."]}